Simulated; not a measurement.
{"formula": "C12H2F8N2S4", "space_group": "P2_1/c", "property": "refractive index and optical absorption", "method": {"name": "r²SCAN+rVV10 by independent particles, moved to HSE06's gap, without excitons, local fields, phonons or spin–orbit coupling", "program": "dft", "known_error": "In our tests on three crystals of molecules or rare-gas atoms the refractive index was 6 to 9% too high, partly because their relaxed cells are denser than the measured ones."}, "notes": ["Local fields, which are strong in a molecule or a molecular ion, would lower the index most along its bonds, and can halve the birefringence.", "The onsets rest on HSE06's gap, which is too narrow in such crystals, and leave out excitons, which lower a real edge and so take back much of that error, or reverse it. In our two tests, that gap lay 0.3 and 0.4 eV above the measured edge of absorption.", "Coordinates of k are in the reciprocal axes of the conventional cell.", "The remaining notes are on the crystal's structure and ground state.", "In a crystal of molecules, the gap in r²SCAN+rVV10 was typically 35 to 45% narrower than by G₀W₀ in our tests."], "values": {"refractive_index_at_long_wavelengths": 1.89, "electronic_permittivity": 3.57, "refractive_index_at_589_nm": 1.96, "refractive_index_at_589_nm_by_polarisation": {"perpendicular to the ab plane": 1.86, "along b": 1.9, "along a": 2.11}, "birefringence_at_long_wavelengths": 0.204, "birefringence_at_589_nm": 0.251, "abbe_number": 16, "onset_of_direct_absorption_at_1_per_μm_eV": 3.8, "onset_above_band_gap_eV": 0.12, "onset_of_direct_absorption_at_10_per_μm_eV": 3.84, "direct_absorption_at_589_nm_per_μm": 0, "efficiency_of_an_ideal_solar_cell_0.5_μm_thick_by_direct_absorption_percent": 0.2}, "structure": {"cell": {"a": 12.116, "b": 5.278, "c": 13.44, "beta": 124.53}, "sites": [["C", "4e", 0.1184, 0.1263, 0.3897], ["C", "4e", 0.1373, 0.2049, 0.977], ["C", "4e", 0.1856, 0.1631, 0.3355], ["C", "4e", 0.224, 0.0017, 0.0099], ["C", "4e", 0.2739, 0.1357, 0.8676], ["C", "4e", 0.2943, 0.5361, 0.4574], ["H", "4e", 0.4026, 0.7221, 0.9276], ["N", "4e", 0.3744, 0.7497, 0.9853], ["S", "4e", 0.3542, 0.0873, 0.7933], ["S", "4e", 0.4909, 0.6491, 0.1262], ["F", "4e", 0.0356, 0.5696, 0.8586], ["F", "4e", 0.0699, 0.2361, 0.0264], ["F", "4e", 0.1655, -0.0043, 0.2525], ["F", "4e", 0.2341, 0.6647, 0.5895]], "relaxed_in": "r²SCAN+rVV10", "starting_structure": "a measured one from the Crystallography Open Database"}, "ground_state": {"method": "r²SCAN+rVV10", "program": "dft", "energy_above_hull_meV_per_atom": 314, "magnetic_order": "none"}, "notes_on_the_results": {"notes": ["Every transition is moved up by 0.82 eV, which makes the least direct gap 3.80 eV, as in HSE06. The band gap in HSE06 is 3.68 eV, and without phonons nothing is absorbed between the two.", "The transition across r²SCAN+rVV10's least direct gap, at a point near k = (0.05, 0.15, −0.01), is weak: its Kane energy 2|p|²/m is 0.17 eV, as a mean over polarisations. The first transition at that point whose mean Kane energy is 1 eV or more lies 0.41 eV higher. But absorption is strong just above that gap, so the transition across the least direct gap doesn't describe the edge.", "The polarisations' onsets lie close together: their spread, from where one reaches 1 per μm to where all do, is 0.04 eV.", "Up to 11 eV, the mean ε₂, smoothed by 0.1 eV, has peaks of 3.3 at 4.3 eV, 4.4 at 5.2 eV, 4.0 at 6.4 eV and 1.6 at 8.1 eV.", "The remaining notes are on the crystal's structure and ground state.", "Its volume ends 6% smaller than in the measured structure from which it began. The calculation leaves out thermal and zero-point expansion."]}, "run_times": {"this_property": ["HSE06 single point with band energies (56 atoms, 18 k-points, bands at 9 k-points): 30 s on 32 vCPUs (AMD EPYC).", "r²SCAN+rVV10 single point with independent-particle optics (56 atoms, 32 k-points, 16-point k-mesh for the optics, 296 bands, k·p interpolation between the k-points): 51 s on 16 vCPUs (Intel Xeon).", "r²SCAN+rVV10 single point with independent-particle optics (56 atoms, 32 k-points, 1 k-point for the optics, 84 empty bands): 51 s on 16 vCPUs (Intel Xeon).", "Together these used 43 vCPU-minutes."]}}